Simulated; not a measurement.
{"formula": "AlAsO4", "space_group": "I-4", "property": "effective masses", "method": {"name": "r²SCAN without spin–orbit coupling or phonons, as the bare bands' conductivity masses, averaged over each edge's carriers at 300 K", "program": "The DFT code and BoltzTraP2 26.3.1"}, "notes": ["A carrier's mass is the harmonic mean over directions.", "The distance to the next band is the least at one k-point, among the states within 0.1 eV of the edge.", "The remaining notes are on the crystal's structure and ground state.", "A real form can lie above another if it is made at high pressure or temperature. DFT can also misrank two forms, as r²SCAN puts rutile above anatase, and hcp Co above bcc.", "The gap in r²SCAN is typically 20 to 30% too narrow, by our tests."], "caution": "Some of these results are doubtful; see the notes after them.", "values": {"electron_mass_mₑ": 0.57, "electron_masses_by_direction_mₑ": {"in the ab plane": 0.58, "along c": 0.54}, "electron_density_of_states_mass_mₑ": 0.56, "effective_density_of_conduction_states_at_300_K_per_cm3": 1.1e+19, "conduction_bottom_at": "Γ", "distance_to_the_next_conduction_band_eV": 3.84, "hole_mass_mₑ": 16, "hole_masses_by_direction_mₑ": {"in the ab plane": 14, "along c": 20}, "hole_density_of_states_mass_mₑ": 28, "effective_density_of_valence_states_at_300_K_per_cm3": 3.6e+21, "valence_top_at": "Γ", "distance_to_the_next_valence_band_eV": 0.0}, "structure": {"cell": {"a": 5.087, "c": 7.557}, "sites": [["Al", "2a", 0, 0, 0], ["As", "2c", 0, 0.5, 0.25], ["O", "8g", 0.1268, 0.2587, 0.126]], "relaxed_in": "r²SCAN", "starting_structure": "a calculated one from the Materials Project"}, "ground_state": {"method": "r²SCAN", "program": "dft", "energy_above_hull_meV_per_atom": 13, "magnetic_order": "none"}, "notes_on_the_results": {"notes": ["Two bands meet at the valence top.", "The remaining notes are on the crystal's structure and ground state.", "The crystal lies 13 meV per atom above another structure of this formula, a measured one (COD 9008401) in space group P3_221."], "on_the_method": {"known_error": "We have no test on bands as narrow as its holes', whose masses depend strongly on the functional, and whose real carriers often hop as small polarons, while in our tests the electrons' masses of 12 semiconductors were 8% off HSE06's."}}, "run_times": {"this_property": ["r²SCAN single point with band energies, 5 runs (6 atoms, 5×5×5 k-mesh): from 6 s (bands at 78 k-points) to 18 s (bands at 320 k-points) on 4 vCPUs (Intel Xeon), summing to 64 s.", "BoltzTraP2, band interpolation and Boltzmann transport (6 atoms, 4 bands, 470 irreducible k-points): 8 s on 4 vCPUs (AMD EPYC).", "Together these used 4.8 vCPU-minutes."]}}